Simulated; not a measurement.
{"formula": "Al5P3S3", "space_group": "Pmm2", "property": "infrared spectrum", "method": {"name": "r²SCAN, from the harmonic vibrations at Γ and the Born charges", "program": "dft", "known_error": "In our tests of r²SCAN on 200 measured infrared and Raman lines of 41 crystals, half of the frequencies were within 1.6% and nine in ten within 7%, soft ones worst, but no intensity was compared with a measurement."}, "notes": ["By symmetry, the optical modes are 4A2, seen in Raman spectra alone; and 10A1 + 6B1 + 10B2, seen in both Raman and infrared spectra.", "Only a few kinds of bond are examined in naming a mode's motion, so it may also stretch others.", "The lines are at their harmonic, transverse frequencies. Stability away from Γ wasn't calculated. Intensities are areas, averaged over directions and for a mole of the formula as it's written. A relative one has the largest as 100, and is null where symmetry forbids the line. Brackets give the direction of the field that is absorbed. Only the main shares of the kinetic energy are given.", "The remaining notes are on the crystal's structure and ground state.", "The gap in r²SCAN is typically 20 to 30% too narrow, by our tests."], "values": {"infrared_active_lines": 26, "strongest_line_cm-1": 448, "its_intensity_km_per_mol": 1098, "total_intensity_km_per_mol": 5518, "highest_polar_longitudinal_frequency_cm-1": 555, "lines": [{"frequency_cm-1": 78, "symmetry": "A2", "relative_intensity": null, "raman_active": true, "kinetic_energy": "Al 46%, S 34%, P 20%"}, {"frequency_cm-1": 88, "symmetry": "B1 (∥ a)", "relative_intensity": 2, "raman_active": true, "kinetic_energy": "S 77%"}, {"frequency_cm-1": 102, "symmetry": "B2 (∥ b)", "relative_intensity": 0, "raman_active": true, "kinetic_energy": "S 45%, Al 39%, P 16%"}, {"frequency_cm-1": 124, "symmetry": "B1 (∥ a)", "relative_intensity": 2, "raman_active": true, "kinetic_energy": "Al 44%, S 36%, P 19%"}, {"frequency_cm-1": 146, "symmetry": "A1 (∥ c)", "relative_intensity": 1, "raman_active": true, "kinetic_energy": "Al 40%, S 39%, P 21%"}, {"frequency_cm-1": 151, "symmetry": "A2", "relative_intensity": null, "raman_active": true, "kinetic_energy": "Al 54%, P 31%, S 15%"}, {"frequency_cm-1": 155, "symmetry": "B1 (∥ a)", "relative_intensity": 0, "raman_active": true, "kinetic_energy": "Al 54%, P 41%"}, {"frequency_cm-1": 156, "symmetry": "B2 (∥ b)", "relative_intensity": 1, "raman_active": true, "kinetic_energy": "Al 50%, S 26%, P 24%"}, {"frequency_cm-1": 162, "symmetry": "A1 (∥ c)", "relative_intensity": 0, "raman_active": true, "kinetic_energy": "S 66%, Al 24%"}, {"frequency_cm-1": 207, "symmetry": "B2 (∥ b)", "relative_intensity": 0, "raman_active": true, "kinetic_energy": "Al 47%, P 29%, S 24%"}, {"frequency_cm-1": 221, "symmetry": "A1 (∥ c)", "relative_intensity": 3, "raman_active": true, "kinetic_energy": "Al 49%, S 32%, P 19%"}, {"frequency_cm-1": 221, "symmetry": "B2 (∥ b)", "relative_intensity": 0, "raman_active": true, "kinetic_energy": "S 42%, Al 33%, P 25%"}, {"frequency_cm-1": 273, "symmetry": "A1 (∥ c)", "relative_intensity": 2, "raman_active": true, "kinetic_energy": "P 40%, S 39%, Al 22%"}, {"frequency_cm-1": 342, "symmetry": "B2 (∥ b)", "relative_intensity": 0, "raman_active": true, "kinetic_energy": "S 44%, P 35%, Al 21%"}, {"frequency_cm-1": 355, "symmetry": "B1 (∥ a)", "relative_intensity": 66, "raman_active": true, "kinetic_energy": "S 52%, Al 47%", "motion": "stretches Al–S"}, {"frequency_cm-1": 356, "symmetry": "A2", "relative_intensity": null, "raman_active": true, "kinetic_energy": "S 51%, Al 48%", "motion": "stretches Al–S"}, {"frequency_cm-1": 358, "symmetry": "A1 (∥ c)", "relative_intensity": 2, "raman_active": true, "kinetic_energy": "P 72%, S 27%"}, {"frequency_cm-1": 389, "symmetry": "B2 (∥ b)", "relative_intensity": 11, "raman_active": true, "kinetic_energy": "Al 65%, P 28%"}, {"frequency_cm-1": 400, "symmetry": "A1 (∥ c)", "relative_intensity": 6, "raman_active": true, "kinetic_energy": "Al 87%"}, {"frequency_cm-1": 417, "symmetry": "B2 (∥ b)", "relative_intensity": 3, "raman_active": true, "kinetic_energy": "Al 46%, S 30%, P 24%", "motion": "stretches Al–S"}, {"frequency_cm-1": 424, "symmetry": "B1 (∥ a)", "relative_intensity": 0, "raman_active": true, "kinetic_energy": "P 51%, Al 49%"}, {"frequency_cm-1": 434, "symmetry": "B2 (∥ b)", "relative_intensity": 54, "raman_active": true, "kinetic_energy": "Al 53%, P 40%"}, {"frequency_cm-1": 435, "symmetry": "A1 (∥ c)", "relative_intensity": 55, "raman_active": true, "kinetic_energy": "Al 50%, P 36%"}, {"frequency_cm-1": 439, "symmetry": "A1 (∥ c)", "relative_intensity": 65, "raman_active": true, "kinetic_energy": "Al 52%, P 43%"}, {"frequency_cm-1": 439, "symmetry": "A2", "relative_intensity": null, "raman_active": true, "kinetic_energy": "Al 52%, P 48%"}, {"frequency_cm-1": 448, "symmetry": "B1 (∥ a)", "relative_intensity": 100, "raman_active": true, "kinetic_energy": "Al 53%, P 47%"}, {"frequency_cm-1": 456, "symmetry": "A1 (∥ c)", "relative_intensity": 5, "raman_active": true, "kinetic_energy": "Al 62%, P 23%"}, {"frequency_cm-1": 460, "symmetry": "B2 (∥ b)", "relative_intensity": 73, "raman_active": true, "kinetic_energy": "Al 51%, P 46%"}, {"frequency_cm-1": 509, "symmetry": "A1 (∥ c)", "relative_intensity": 14, "raman_active": true, "kinetic_energy": "Al 71%, S 24%", "motion": "stretches Al–S"}, {"frequency_cm-1": 526, "symmetry": "B2 (∥ b)", "relative_intensity": 34, "raman_active": true, "kinetic_energy": "Al 53%, S 42%", "motion": "stretches Al–S"}]}, "structure": {"cell": {"a": 3.793, "b": 11.369, "c": 5.44}, "sites": [["Al", "1a", 0, 0, 0], ["Al", "2g", 0, 0.3432, 0.0155], ["Al", "2h", 0.5, 0.171, 0.5041], ["P", "1c", 0.5, 0, 0.2571], ["P", "2g", 0, 0.1739, 0.7588], ["S", "1b", 0, 0.5, 0.7837], ["S", "2h", 0.5, 0.336, 0.2645]], "relaxed_in": "r²SCAN", "starting_structure": "a calculated one from the Alexandria database"}, "ground_state": {"method": "r²SCAN", "program": "dft", "energy_above_hull_meV_per_atom": 11, "magnetic_order": "none"}, "notes_on_the_results": {"notes": ["The Born charges, as means over directions and each element's atoms, are 2.37 for Al, −2.03 for P and −1.93 for S. A line's dipole needn't follow from the mean Born charges, since their principal values run from 1.78 to 3.11 for Al and from −3.38 to −1.05 for S."]}, "run_times": {"this_property": ["r²SCAN DFPT Γ-point phonons, permittivity and Born charges with their ground state (11 atoms, 64 k-points, further k-points of its own for the field's response): 35 s on 16 vCPUs (AMD EPYC)."]}}